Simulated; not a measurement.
{"formula": "Cr3RuRh6", "space_group": "P2_1/m", "property": "Mössbauer parameters", "of": {"nucleus": "99Ru"}, "method": {"name": "r²SCAN", "program": "dft", "known_error": "In our tests its isomer shifts missed 11 measured ones by 0.06 mm/s on average, of a range of 1.9."}, "notes": ["The parameters are for atoms at rest. Velocities are for the γ ray of 89.4 keV. The coupling is eQVzz, for the excited level's tabulated quadrupole moment Q of +231 mb (Stone, IAEA, INDC(NDS)-0833, 2021).", "The hyperfine field rests on the calculated magnetic order, leaves out its orbital and dipolar parts, which can be as large, and isn't given as a value. In our tests on two oxides, with parallel spins, it was 0.9 and 2.9 times the measured one.", "The isomer shift is against Ru metal, from the density at the nucleus by a straight line that is fitted to the measured shifts of 11 sites. Four of those are complex ions, which we calculated in salts of our own choice. We haven't compared this nucleus's calculated couplings with measured ones.", "The gradients are those of the magnetic state, whose order, uneven filling of the orbitals or slight distortion can give a site a gradient or an asymmetry that the structure's symmetry forbids.", "The remaining notes are on the crystal's structure and ground state.", "r²SCAN puts the magnetic metals Cr, Fe and Co too low in energy beside many of their compounds, so one that has been made can seem unstable, most of all where that element is among its competing phases.", "r²SCAN can give a metal moments that are too large, or that the real one lacks, and can choose the wrong order."], "values": {"sites": {"Ru": {"isomer_shift_mm_per_s": 0.0, "quadrupole_coupling_mm_per_s": 0.08, "Vzz_1e21_V_per_m2": 0.98, "asymmetry": 0.73, "Vzz_axis": "at 72° to its shortest bond (to Ru)", "contact_hyperfine_field_T": null}}}, "structure": {"cell": {"a": 7.138, "b": 4.296, "c": 9.344, "beta": 109.19}, "sites": [["Cr", "2e", 0.0941, 0.25, 0.2313], ["Cr", "2e", 0.2985, 0.25, 0.032], ["Cr", "2e", 0.696, 0.25, 0.6304], ["Ru", "2e", 0.9009, 0.25, 0.4341], ["Rh", "2e", 0.0968, 0.25, 0.7324], ["Rh", "2e", 0.2982, 0.25, 0.5321], ["Rh", "2e", 0.4958, 0.25, 0.3314], ["Rh", "2e", 0.5026, 0.25, 0.8345], ["Rh", "2e", 0.7009, 0.25, 0.1338], ["Rh", "2e", 0.8987, 0.25, 0.9332]], "relaxed_in": "r²SCAN", "starting_structure": "a calculated one from the Alexandria database"}, "ground_state": {"method": "r²SCAN", "program": "dft", "energy_above_hull_meV_per_atom": 27, "magnetic_order": "antiferromagnetic"}, "notes_on_the_results": {"notes": ["At Ru the calculation gives a contact hyperfine field of size 1.1 T.", "By Löwdin's projections, Ru's d orbitals hold 7.20 electrons, and dxy + dx²−y² − (dxz + dyz)/2 − dz² is −0.04, with z along the axis of Vzz. These counts move charge from anions to cations, so they compare only between sites with like neighbours, and to about 0.03 electron. A positive imbalance makes Vzz more positive, but uneven p orbitals, which aren't counted, often outweigh it."]}, "run_times": {"this_property": ["r²SCAN single point with electric field gradients, 2 runs (40 atoms, spin-polarised): 3.4 min (120 k-points) and 5.4 min (192 k-points) on 16 vCPUs (Intel Xeon).", "r²SCAN single point (40 atoms, 180 k-points, spin-polarised): 5.5 min on 16 vCPUs (Intel Xeon).", "Together these used 3.8 vCPU-hours."]}}